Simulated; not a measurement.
{"formula": "ScIr2", "space_group": "Fd-3m", "property": "relaxed structure and ground state", "method": {"name": "LDA", "program": "dft", "in_general": "The crystal is relaxed with density functional theory in a plane-wave PAW code, using LDA, the local density approximation, with spin. DFT starts from a learned potential's guess (PET-MAD or PET-OMat) where that lies near the starting structure, and from the starting structure too where the guess goes far. A few collinear magnetic orders are tried wherever a moment survives, and the relaxation keeps the starting symmetry unless such an order lowers it. All this is at 0 K, for perfectly ordered crystals, without zero-point energy, spin–orbit coupling, a Hubbard U or long-range dispersion forces.", "caveats": ["Its PAW files were made for PBE, and in tests two programs' LDA formation energies typically differed by 0.01 eV per atom, and by 0.02 in oxides."]}, "structure": {"origin_choice": 2, "cell": {"a": 7.275}, "sites": [["Sc", "8a", 0.125, 0.125, 0.125], ["Ir", "16d", 0.5, 0.5, 0.5]], "relaxed_in": "LDA", "starting_structure": "a measured one from the Crystallography Open Database", "before_relaxation": {"space_group": "Fd-3m", "origin_choice": 2, "cell": {"a": 7.348}, "sites": [["Sc", "8a", 0.125, 0.125, 0.125], ["Ir", "16d", 0.5, 0.5, 0.5]]}}, "values": {"volume_Å3_per_atom": 16.04, "density_g_per_cm3": 14.81, "formation_energy_eV_per_atom": -0.742, "band_gap_eV": 0.0, "magnetic_order": "none"}, "measured": ["Measured at an unlisted temperature: a = 7.348 Å (Compton and Matthias, Acta Crystallographica 12, 651, 1959; COD 2310175). The relaxed volume is 3.0% smaller."], "notes_on_the_results": {"notes": ["Relaxed ScIr₂: space group Fd-3m, 6 atoms in the primitive cell, 16.04 Å³ per atom, 14.81 g/cm³", "Neighbours: Sc has 12 Ir at 3.02 Å and 4 Sc at 3.15 Å. Ir has 6 Ir at 2.57 Å and 6 Sc at 3.02 Å [icosahedron].", "Formation energy: −0.742 eV per atom, from hcp Sc (space group P6_3/mmc) and fcc Ir (space group Fm-3m).", "Magnetism: no moments. No lower state came from starting with parallel or opposed spins.", "Band gap (LDA): none, so it is a metal. The density of states at the Fermi level, averaged over about 0.1 eV, is 0.61 per eV per atom."]}, "run_times": {"this_calculation": ["LDA single point, 11 runs: from 3 s (6 atoms, 7×7×7 k-mesh, light settings) to 23 s (12 atoms, 216 k-points, spin-polarised, light settings) on 4 vCPUs (Intel Xeon), summing to 72 s.", "LDA relaxation (6 atoms, 432 k-points, 4 steps): 5 s on 4 vCPUs (Intel Xeon).", "LDA single point with band energies (6 atoms, 8×8×8 k-mesh, bands at 96 k-points): 6 s on 4 vCPUs (Intel Xeon).", "Together these used 5.5 vCPU-minutes."]}}